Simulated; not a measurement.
{"formula": "LiTlCl4", "space_group": "C2/m", "property": "relaxed structure and formation energy", "method": {"name": "r²SCAN+rVV10", "program": "our DFT code", "known_error": "On layered crystals in our tests, it missed measured formation enthalpies by 0.08 eV per atom and volumes by 1.9% on average. Its competing phases and elements may have used any of our builds. Put on one zero, their energies agreed within 0.13 meV per atom in nine of ten, but about one magnetic run in fifty ended in another state."}, "notes": ["A learned potential took the relaxation's first steps, and DFT finished it. No distortion of lower symmetry was looked for, except any that an order of spins or orbitals brings, so the crystal may be unstable against one.", "The values with spin–orbit coupling rest on a further run, with no atom moved. All the others leave it out. In our tests on six compounds, our DFT code and VASP differed by 0.01 eV per atom on average in the coupling's effect on the formation energy.", "The hull is built from a list of measured and predicted phases of these elements, in the same method. Most of those were relaxed by a learned potential and then loosely by DFT, which in a few left the potential's cell as it was.", "Without spin–orbit coupling, which lowers free atoms of Tl, Pb, Bi and Po, the cohesive energy is too high.", "A label such as Cl1 counts that element's sites, in the structure's order.", "The formation energy is relative to bcc Li, hcp Tl and Cl₂ molecules.", "The gap of a halide in r²SCAN+rVV10 is typically 25 to 35% too narrow, by our tests."], "caution": "Some of these results are doubtful; see the notes after them.", "structure": {"cell": {"a": 13.167, "b": 3.846, "c": 6.352, "beta": 117.42}, "sites": [["Li", "2a", 0, 0, 0], ["Tl", "2d", 0, 0.5, 0.5], ["Cl", "4i", 0.1278, 0, 0.7994], ["Cl", "4i", 0.3826, 0, 0.714]], "relaxed_in": "r²SCAN+rVV10", "before_relaxation": {"source": "a calculated one from the Alexandria database", "space_group": "C2/m", "cell": {"a": 14.167, "b": 3.941, "c": 6.489, "beta": 116.48}, "sites": [["Li", "2a", 0, 0, 0], ["Tl", "2d", 0, 0.5, 0.5], ["Cl", "4i", 0.1176, 0, 0.7892], ["Cl", "4i", 0.3925, 0, 0.7215]]}}, "values": {"formation_energy_eV_per_atom": -1.334, "energy_above_hull_meV_per_atom": 1, "cohesive_energy_eV_per_atom": 2.87, "band_gap_eV": 2.44, "gap_is_direct": true, "least_direct_gap_eV": 2.44, "density_g_per_cm3": 4.11, "volume_Å3_per_atom": 23.79, "magnetic_order": "none", "formation_energy_with_spin_orbit_eV_per_atom": -1.319, "band_gap_with_spin_orbit_eV": 2.45, "least_direct_gap_with_spin_orbit_eV": 2.45, "dimensions_of_bonding": 2, "is_polar": false, "nearest_neighbours_Å": {"Tl–Cl": 2.48, "Li–Cl": 2.54}, "neighbours": {"Li": "6 Cl (2 at 2.54 and 4 at 2.61 Å) [LiCl₆ octahedron, angles 85 to 95°]", "Tl": "6 Cl (2 at 2.48 and 4 at 2.68 Å) [TlCl₆ octahedron]", "Cl1": "1 Li at 2.54 Å and 2 Tl at 2.68 Å", "Cl2": "1 Tl at 2.48 Å and 2 Li at 2.61 Å"}, "shortest_distances_of_other_pairs_Å": {"Li–Tl": 3.71, "Li–Li": 3.85, "Tl–Tl": 3.85}, "lowest_mixture_of_other_formulas": [{"formula": "TlCl3", "space_group": "C2/m", "share_of_atoms": 0.667, "formation_energy_eV_per_atom": -0.939, "structure_is_from": "the Materials Project"}, {"formula": "LiCl", "space_group": "Fm-3m", "share_of_atoms": 0.333, "formation_energy_eV_per_atom": -2.126, "structure_is_from": "the Materials Project"}], "energy_above_that_mixture_meV_per_atom": 1}, "notes_on_the_results": {"notes": ["Through its 6 Cl, Li shares edges with 2 Li and 4 Tl. Through its 6 Cl, Tl shares edges with 4 Li and 2 Tl.", "The strongest bonds, judged by their lengths, form layers, and the shortest contact between those is Cl–Cl at 3.60 Å.", "Learned potentials relaxed some other structures of this formula and put them higher, and DFT didn't calculate them, so one may still be lower.", "No moments survive from a start with parallel spins.", "The band gap is direct, at Γ. The valence bands are as high at a point near k = (0.27, 0, −0.21), to within 0.01 eV. Here k is in the reciprocal axes of the conventional cell."]}, "run_times": {"relaxation_and_ground_state": ["The learned potential PET-MAD, first guess at the structure, which DFT may not use (6 atoms): 12 s on 4 vCPUs (AMD EPYC).", "Our DFT code, r²SCAN+rVV10 single point, 2 runs (6 atoms): 6 s (45 k-points) and 9 s (60 k-points, spin-polarised) on 4 vCPUs.", "Our DFT code, r²SCAN+rVV10 relaxation, 2 runs (6 atoms): 16 s (60 k-points, 9 steps) and 20 s (288 k-points, 2 steps) on 4 vCPUs (AMD EPYC).", "Our DFT code, r²SCAN+rVV10 single point with band energies, 2 runs (6 atoms, 60 k-points): 5 s (bands at 16 k-points) and 9 s (bands at 112 k-points) on 4 vCPUs (Intel Xeon).", "Our DFT code, r²SCAN+rVV10+SOC single point with band energies (6 atoms, 45 k-points, bands at 11 k-points): 5 s on 4 vCPUs (AMD EPYC 9R45).", "Together these used 5.5 vCPU-minutes."]}}